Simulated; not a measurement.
{"formula": "Cu2MgSiS4", "space_group": "Pmn2_1", "property": "point defect", "of": {"defect": "Er on Cu's site"}, "method": {"name": "r²SCAN supercell at one k-point, searched from several starting structures in PBEsol, corrected for its size, and set against HSE06's band edges, with the 4f electrons of Er held in the core, as many as Er³⁺ has", "program": "VASP 6.6.1, with our DFT code for the band edges and the permittivity, and pydefect 0.10.1 for the correction", "known_error": "This sort of defect wasn't checked systematically, but donors' levels deeper than 0.1 eV were 0.4 eV from measured ones on average, and anion vacancies' 0.6 eV; any level at which the 4f shell of Er gains or loses an electron is missing, and so is any charge that needs one; formation energies were 0.5 eV off for Schottky and Frenkel pairs, nearly all in halides, and a like calculation of neutral oxygen vacancies was 0.8 eV off."}, "notes": ["Charges from +2 to −4 were calculated, in a supercell of 64 atoms whose images lie 11.7 Å apart. There, at one mean-value k-point, away from Γ, VASP relaxed 28 defect structures with PBEsol, and then, with r²SCAN, the best at each charge that the defect held. A relaxation stops, often at its first step in the second functional, once it is predicted to gain under 4 meV more in the first or 8 meV in the second, and that gain is counted. One that runs out of steps may have up to 50 meV left. The size correction (after Kumagai and Oba) uses a static permittivity of 7.8 to 8.3 by axis.", "The remaining notes are on the crystal's structure and ground state.", "r²SCAN puts Cu's and Ag's filled d levels too high, so such a compound's gap is typically 0.6 to 1.1 eV too narrow, and can close."], "caution": "Some of these results are doubtful; see the notes after them.", "structure": {"cell": {"a": 7.543, "b": 6.406, "c": 6.17}, "sites": [["Cu", "4b", 0.2479, 0.1766, 0], ["Mg", "2a", 0, 0.3439, 0.4897], ["Si", "2a", 0, 0.678, 0.9919], ["S", "2a", 0, 0.3587, 0.889], ["S", "2a", 0, 0.6953, 0.3389], ["S", "4b", 0.2284, 0.8379, 0.8691]], "relaxed_in": "r²SCAN", "starting_structure": "a measured one from the Crystallography Open Database"}, "values": {"host_band_gap_eV": 3.06, "stable_charges": [2, 0, -2], "transition_levels": [{"charges": "+2/0", "above_valence_band_eV": 1.72, "below_conduction_band_eV": 1.35}, {"charges": "0/-2", "above_valence_band_eV": 2.6, "below_conduction_band_eV": 0.47}], "formation_energy_with_fermi_level_at_valence_band_top_eV": {"+2": 0.93, "+1": 2.81, "0": 4.37, "-1": 7.14, "-2": 9.56, "-3": 13.22, "-4": 15.78}, "formation_energy_with_fermi_level_in_mid_gap_eV": 4.0, "growth_for_these_energies": {"favours_the_defect": "most", "chemical_potentials_from_elements_at_0_K_eV": {"Er": -4.71, "Cu": 0.0}, "in_equilibrium_with": ["elemental Cu", "solid Mg₂SiS₄ from the Materials Project", "solid Cu₅Si₂S₇ (structure by analogy)", "solid Er₃CuSiS₇ from the Materials Project"]}, "capture_of_a_carrier": {"charge_before": 0, "captures": "hole", "zero_phonon_line_eV": 1.56, "relaxation_energy_eV": 0.69, "mean_phonon_energy_meV": 26, "huang_rhys_factor": null, "classical_barrier_to_nonradiative_capture_eV": 0.28, "emission_peak_if_radiative_eV": 0.88, "emission_width_at_300_K_eV": 0.46}}, "ground_state": {"method": "r²SCAN", "program": "our DFT code", "energy_above_hull_meV_per_atom": 2, "magnetic_order": "none"}, "notes_on_the_results": {"notes": ["Aligned by the mean electrostatic potential, HSE06's valence-band top lies 0.77 eV below r²SCAN's, and its conduction-band bottom 0.07 eV above r²SCAN's, whose gap is 2.22 eV with the supercell's settings. Unless it is said below, a deep level stays put while those edges move, so its depth changes by that edge's shift.", "The level (+2/0) takes more than one electron at once (negative U), and there the charge +1 lies 0.15 eV higher. The level (0/−2) takes more than one electron at once (negative U), and there the charge −1 lies 0.17 eV higher.", "At a charge of +2, it has 4 S at 2.56 to 2.67 Å, where Cu had 4 S at 2.29 to 2.32 Å, and lies 0.4 Å off the site. At a charge of 0, it has 4 S at 2.41 to 2.80 Å and 1 Si at 2.87 Å, where Cu had 4 S at 2.29 to 2.32 Å, and lies 0.7 Å off the site, and one S atom has moved 1.1 Å away from the defect's site. At a charge of −2, it has 4 S at 2.42 to 2.73 Å and 2 Si at 2.79 to 2.87 Å, where Cu had 4 S at 2.29 to 2.32 Å, and lies 0.5 Å off the site, and one Si atom has moved 1.3 Å towards the defect's site.", "At a charge of −4 it or the atoms near it can rearrange, but the best such structure that was found misses being stable by 0.09 eV where it comes nearest: it has 5 S at 2.44 to 2.83 Å and 2 Si at 2.82 to 2.86 Å, where Cu had 4 S at 2.29 to 2.32 Å, and lies 0.7 Å off the site, and one Si atom has moved 1.4 Å towards the defect's site.", "These energies put the crystal 2 meV per atom above its competing phases of other formulas, which is within the functional's error, so it is taken as level with them, which narrows the chemical potentials' range or fixes them.", "At a charge of 0 the defect can capture a hole from the valence-band top, which frees 1.56 eV. The atoms then move, by 12.1 amu^½ Å in mass-weighted distance, and give 0.69 eV to phonons, so the emission peaks at 0.88 eV. Of that relaxation, 0.02 eV is the correction for the cell's size, mostly for the ions' polarisation beyond it. The motion and its forces are only those within the cell. By the forces that set off that motion, the phonons' mean energy is 26 meV, and so the Huang–Rhys factor is 27. That makes the band 0.31 eV wide at half its height in the cold, and 0.46 eV at 300 K. The two states' parabolas cross 0.28 eV up, which is the classical barrier to capture without light. Any error in HSE06's gap passes into these energies. This capture is at the level (+1/0), 1.56 eV above the valence-band top and 1.50 eV below the conduction-band bottom. That isn't among the levels above, since the state at a charge of +1 misses being stable by 0.15 eV where it comes nearest. In that state, with one unpaired electron and 60% of the atoms' spin on one Er, it has 5 S at 2.55 to 3.09 Å, where Cu had 4 S at 2.29 to 2.32 Å, and lies 0.5 Å off the site. Stiff modes rule the phonons' mean energy, and far softer ones the atoms' motion, so that Huang–Rhys factor can't be trusted. This isn't the light of a transition within Er's own d or f shells, which wasn't calculated. In our tests in GaN, this method's emission peaks were 0.15 to 0.9 eV too low.", "At a charge of −4 at least one starting structure didn't settle, or rearranged the whole cell, and is left out. The 4f electrons of Er are held in the core, so any band edge, level or trapping that they would bring is left out.", "The size correction reaches 2.4 eV, so the energy at a charge of −4 is less sure. Only the nearest neighbours are listed, so longer bonds may be left out. HSE06 often makes so wide a gap too narrow, by a few tenths of an eV or, in the widest, by over 2 eV, so levels may lie further from one edge or both than is given, and one just inside the true gap may be missed. The edges' error also passes into the formation energies of charged states, and of those with a shallow or localised carrier."]}, "run_times": {"this_property": ["Our DFT code, r²SCAN single point (16 atoms, 36 k-points): 9 s on 4 vCPUs (AMD EPYC).", "Our DFT code, HSE06 single point with band energies (16 atoms, 36 k-points, bands at 3 k-points): 84 s on 16 vCPUs (AMD EPYC).", "Our DFT code, r²SCAN single point with band energies (16 atoms, 64 k-points, bands at 4 k-points): 11 s on 4 vCPUs (AMD EPYC).", "Our DFT code, r²SCAN DFPT Γ-point phonons, permittivity and Born charges with their ground state (16 atoms, 54 k-points, further k-points of its own for the field's response): 63 s on 16 vCPUs (AMD EPYC).", "pydefect, finite-size charge corrections, 30 runs: 2 to 4 s each on 4 vCPUs (AMD EPYC), summing to 80 s.", "Its runs, timed or not, include those on the perfect crystal, and any on an element, but not those behind its hull of competing phases."]}}